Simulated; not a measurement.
{"subject": "Diffusion of one Cu adatom on one layer of pseudomorphic Rh on Ru(0001)", "series": ["Adatoms on one layer of pseudomorphic Rh on Ru(0001), in which the adatom changes", "Cu adatoms on Ru(0001), with a pseudomorphic cap beneath them, in which the cap changes"], "substrate": "The cell has Rh₁₆Ru₄₈ and one adatom, in 10.79 × 10.79 Å at 60°, and is 21.9 Å high. It was cut from the hcp crystal (a = 2.697 Å in r²SCAN+rVV10, and r²SCAN+rVV10's c/a of 1.577), with close-packed rows along x, and its lowest 32 atoms are held. The added element's arrangement is a chosen model, begun on the sites that continue the metal's own stacking, and wasn't compared with others, such as mixed, clustered or misfitted ones. The clean slab was relaxed in each semilocal method, also from one random shake, which found nothing lower by over 0.02 eV. No other reconstruction was tried, whatever the real face does.", "method": {"r²SCAN+rVV10": "Plane-wave PAW in the DFT code, with a cutoff of 450 eV (the middle of a smooth one), 3 × 3 k-points centred on Γ, Gaussian smearing of 0.15 eV extrapolated to zero, and a dipole correction. Sites and saddles were run without spin, unless a test of each found a lower magnetic state. Each site and saddle is converged to 0.03 eV/Å on DFT's own forces, and each saddle's DFT curvature along its path is negative or nearly zero, unless a doubt says otherwise. Forces had an SCF tolerance of 1e-6 eV an atom, which is looser than the default. Each energy had the default, and the program's search for lower electronic states.", "PBEsol": "Converged in the same way at its own lattice constant (-0.2%), with a cutoff of 420 eV. Its points began at r²SCAN+rVV10's, and it had no search of its own for other sites or paths.", "RPBE": "Converged in the same way at its own lattice constant (+1.4%), with a cutoff of 420 eV. Its points began at r²SCAN+rVV10's, and it had no search of its own for other sites or paths.", "search": "The learned potential PET-MAD-S v1.6.0, corrected to this case's 12 r²SCAN+rVV10 points, proposed the structures. From 6 unlike places it found 2 sites and traced 1 path between sites, and 4 exchanges with one surface atom, of which DFT followed the lowest if it came within about 0.6 eV of the hops. Every energy here is DFT's, but which sites a saddle joins, and the stability of each point in other directions, rest on that corrected potential. An exchange that DFT didn't follow can still end far below the adatom's lowest site.", "left_out": "The energies have no zero-point or thermal part, and no spin–orbit coupling. The cell is neutral, and the surface has no defects but those named."}, "known_errors": ["No measurement on a strained, capped, alloyed or partly covered metal was compared. Against 87 measured barriers on flat faces, mostly of metals, r²SCAN+rVV10's median error is 26% (0.08 eV), more often too high than too low, which misses our mark of 20%. Between cases that share an adatom or a substrate and differ by over 0.1 eV, it has the right order in 169 of 186 pairs, with a mean error of 47% of the mean difference. The measurements have errors too, and those of different laboratories sometimes differ severalfold. On the 67 that all three have, the median errors are 25% in r²SCAN+rVV10, 26% in PBEsol and 19% in RPBE.", "Against 26 measured adsorption energies of metal atoms, nearly all on metals, r²SCAN+rVV10's median error is 26% (0.53 eV; always guessing the measured median gives 15%), and it binds too strongly in 21. That misses our mark of 10%.", "A harder search from other starts, begun on another potential, was made for 24 random cases of this sort. It changed none of 31 barriers by over 0.03 eV, and 2 more had a value in only one of the searches. Rearranged structures are only met by chance, and it met one over 0.1 eV below the usual search's lowest in 1 of those cases. In one its lowest site was 1.6 eV (20%) higher.", "In 15 random cases on flat metals, two more layers with a finer k-mesh and more vacuum changed barriers by a mean of 0.01 eV (2% of their mean size) and at most 0.03 eV, and adsorption energies by a mean of 0.04 eV (1% or less of their mean size) and at most 0.14 eV. In 1 case the larger cell gave no barrier. In one more the two cells' lowest sites were unlike structures, 2.8 eV apart.", "In 11 random cases on flat metals, a wider cell changed barriers by a mean of 0.01 eV (3% of their mean size) and at most 0.07 eV, and adsorption energies by a mean of 0.04 eV (1% of their mean size) and at most 0.11 eV. In one more the two cells' lowest sites were unlike structures, 1.1 eV apart."], "meanings": "An adsorption energy is from the clean slab and the free atom, and is negative where the atom binds. A barrier for hopping is the highest saddle on the lowest route that was found from the adatom's lowest site to a copy of it, less that site's energy. A structure counts as rearranged, and not as a site, if an atom of the slab has left its place, or if the adatom lies over 2 Å below where it would touch the slab from above (by covalent radii).", "energies_eV": {"barrier for hopping, in the easiest direction": {"r²SCAN+rVV10": 0.105, "PBEsol": 0.108, "RPBE": 0.086}, "adsorption energy": {"r²SCAN+rVV10": -3.406, "PBEsol": -3.387, "RPBE": -2.549}}, "agreement_between_methods": ["The barrier for hopping spans 0.022 eV among these 3 methods, or 22% of their mean size.", "The adsorption energy spans 0.857 eV among these 3 methods, or 28% of their mean size.", "They agree on the sign of each energy that more than one of them gives."], "rates_per_second": {"about": "At 25, 100, 250 and 400 °C, for crossing one copy of that saddle from the site that its barrier counts from, by transition-state theory with no tunnelling or recrossing. Every method takes r²SCAN+rVV10's prefactors, which treat the adatom alone, on a held slab, as a quantum harmonic oscillator. The prefactors haven't been checked against measurements, and an error of 0.1 eV in a barrier changes a rate 49-fold at 25 °C and 5.6-fold at 400 °C.", "hopping, in the easiest direction": {"prefactor": "1.9e12, 1.9e12, 1.9e12, 1.9e12 (from vibrations of 2.5, 2.5 and 5.9 THz at the site, and 3.4 and 6.0 THz across the saddle)", "note": "The barrier is under 3 kT from 100 °C in RPBE, and from 250 °C in r²SCAN+rVV10 and PBEsol. The motion is then no longer by separate hops, and the rate is only a scale.", "r²SCAN+rVV10": "3.2e10, 7.2e10, 1.8e11, 3.1e11", "PBEsol": "2.8e10, 6.6e10, 1.7e11, 2.9e11", "RPBE": "6.6e10, 1.3e11, 2.8e11, 4.3e11", "fastest_over_slowest": "2.4, 2, 1.6, 1.5"}}, "routes_in_r²SCAN+rVV10": {"barrier for hopping, in the easiest direction": "Routes of this height span the whole plane. On the corrected potential one of them has 2 moves, of 1.6 and 1.6 Å, and advances by (2.7, 0.0) Å."}, "sites_and_saddles_in_r²SCAN+rVV10": {"lowest site": {"place": "an hcp hollow (above an atom of the second layer)", "nearest_neighbours_A": "3 Rh at 2.49", "height_over_the_clean_slab's_outermost_atom_A": 1.91, "most_displaced_atom_of_the_slab": "Rh, by 0.02 Å", "adatom's_Bader_charge_e": 0.16, "adatom's_Hirshfeld_moment_muB": 0.0, "change_in_the_work_function_eV": -0.34, "atoms_around_the_adatom_A": "Cu 0.00 0.00 0.00; Rh 1.37 -0.79 -1.92; Rh -1.37 -0.79 -1.92; Rh 0.00 1.58 -1.92; Rh 0.00 -3.11 -1.91; Rh -2.70 1.56 -1.91; Rh 2.70 1.56 -1.91; Ru 0.00 0.00 -4.03"}, "saddle of the hop": {"energy_over_the_lowest_site_eV": 0.105, "place": "a bridge", "nearest_neighbours_A": "2 Rh at 2.41", "height_over_the_clean_slab's_outermost_atom_A": 1.94, "most_displaced_atom_of_the_slab": "Rh, by 0.05 Å", "adatom's_Bader_charge_e": 0.16, "adatom's_Hirshfeld_moment_muB": 0.0, "change_in_the_work_function_eV": -0.36, "adatom's_rough_share_of_the_motion_along_the_path": 1.0, "atoms_around_the_adatom_A": "Cu 0.00 0.00 0.00; Rh -0.69 -1.21 -1.97; Rh 0.70 1.20 -1.97; Rh -1.99 1.15 -1.92; Rh 2.01 -1.16 -1.92; Rh -3.37 -1.17 -1.94; Rh -0.67 3.50 -1.94; Rh 0.69 -3.51 -1.94; Rh 3.39 1.16 -1.94; Ru 0.69 -0.40 -4.07"}, "other site 1": {"energy_over_the_lowest_site_eV": 0.008, "place": "an fcc hollow (above no atom of the second layer)", "nearest_neighbours_A": "3 Rh at 2.49", "height_over_the_clean_slab's_outermost_atom_A": 1.92, "most_displaced_atom_of_the_slab": "Rh, by 0.02 Å", "adatom's_Bader_charge_e": 0.16, "adatom's_Hirshfeld_moment_muB": 0.0, "change_in_the_work_function_eV": -0.35, "atoms_around_the_adatom_A": "Cu 0.00 0.00 0.00; Rh 1.37 0.79 -1.93; Rh 0.00 -1.58 -1.93; Rh -1.37 0.79 -1.93; Rh 2.69 -1.56 -1.92; Rh -2.69 -1.56 -1.92; Rh 0.00 3.11 -1.92"}}, "clean_surface": {"work_function_eV": {"r²SCAN+rVV10": 5.1, "PBEsol": 5.18, "RPBE": 4.85}, "top_layer's_d_band_centre_from_the_Fermi_level_eV": {"r²SCAN+rVV10": {"Rh": -1.98}}}, "free_atom": {"moment_muB": {"r²SCAN+rVV10": 1.0, "PBEsol": 1.0, "RPBE": 1.0}}, "run_times": ["r²SCAN+rVV10 relaxation of a bulk metal in the DFT code (2 atoms): 12 s on 8 vCPUs (AMD EPYC).", "r²SCAN+rVV10 relaxation of a clean slab (64 atoms): 350 s on 16 vCPUs (AMD EPYC).", "search for sites and paths on the learned potential PET-MAD-S v1.6.0 (65 atoms): 320 s on 8 vCPUs (AMD EPYC).", "r²SCAN+rVV10 single points that steer the search in the DFT code, 2 runs (65 atoms): 39 to 136 s each on 16 vCPUs (AMD EPYC).", "search for sites and paths on the learned potential PET-MAD-S v1.6.0, corrected to the DFT points so far, 2 runs (65 atoms): 119 to 120 s each on 8 vCPUs (AMD EPYC).", "r²SCAN+rVV10 points that settle a minimum, and its search for lower states, in the DFT code, 2 runs (65 atoms): 739 to 1,009 s each on 16 vCPUs (Intel Xeon).", "r²SCAN+rVV10 points that settle a saddle, and its search for lower states, in the DFT code (65 atoms): 489 s on 16 vCPUs (AMD EPYC).", "r²SCAN+rVV10 single point of a clean slab, with the search for lower states, in the DFT code (64 atoms): 343 s on 16 vCPUs (AMD EPYC).", "r²SCAN+rVV10 states of a free atom in the DFT code (1 atoms): 31 s on 8 vCPUs (AMD EPYC).", "r²SCAN+rVV10 single points for the adatom's vibrations in the DFT code, 2 runs (65 atoms): 419 to 548 s each on 16 vCPUs (Intel Xeon).", "PBEsol relaxation of a bulk metal in the DFT code (2 atoms): 8 s on 8 vCPUs (AMD EPYC).", "PBEsol relaxation of a clean slab, 2 runs (64 atoms): 11 to 183 s each on 16 vCPUs (AMD EPYC).", "PBEsol single point of a clean slab, with the search for lower states, in the DFT code (64 atoms): 203 s on 16 vCPUs (AMD EPYC).", "PBEsol states of a free atom in the DFT code (1 atoms): 11 s on 8 vCPUs (AMD EPYC).", "PBEsol points that settle a minimum, and its search for lower states, in the DFT code, 2 runs (65 atoms): 308 to 328 s each on 16 vCPUs (AMD EPYC, Intel Xeon).", "PBEsol points that settle a saddle, and its search for lower states, in the DFT code (65 atoms): 230 s on 16 vCPUs (AMD EPYC).", "RPBE relaxation of a bulk metal in the DFT code (2 atoms): 8 s on 8 vCPUs (AMD EPYC).", "RPBE relaxation of a clean slab, 2 runs (64 atoms): 17 to 183 s each on 16 vCPUs (AMD EPYC).", "RPBE single point of a clean slab, with the search for lower states, in the DFT code (64 atoms): 189 s on 16 vCPUs (AMD EPYC).", "RPBE states of a free atom in the DFT code (1 atoms): 11 s on 8 vCPUs (AMD EPYC).", "RPBE points that settle a minimum, and its search for lower states, in the DFT code, 2 runs (65 atoms): 262 to 271 s each on 16 vCPUs (AMD EPYC).", "RPBE points that settle a saddle, and its search for lower states, in the DFT code (65 atoms): 316 s on 16 vCPUs (AMD EPYC)."]}